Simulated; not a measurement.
{"formula": "Y2RuZn3", "space_group": "R-3m", "property": "orbital make-up of the electronic states", "method": {"name": "r²SCAN, with Löwdin's projections of the states", "program": "our DFT code", "known_error": "In our tests on 61 crystals, our DFT code and VASP agreed within 0.05 eV on a centre and 1 point on a share nine times in ten, but another choice of orbitals often changes a share by 10 to 60% of itself, and typically moves a centre by 0.1 eV, or by 0.3 for an early metal's d and 0.7 for a metal's p."}, "notes": ["Our DFT code projects the states on free atoms' orbitals, made orthogonal by Löwdin's method, and our own script averages over energy, so counts and shares are approximate.", "A shell's centre is the mean energy of the middle 80% of its filled states, over all its element's atoms, and its marks are the means around their 10% and 90% points. Its count includes its share of the bonds, so a formally empty shell has one too.", "In our tests against measurement (in arXiv:1505.05245 and arXiv:2007.11150), r²SCAN put the d states of Zn and Cd 1.6 to 3.2 eV too high.", "Energies are from the Fermi level, and states are counted down to −12 eV, or −17 for Y 4d and Zn 3d. A shell may have gaps between its marks, so its centre is a mean and needn't be a level. Weight in a distant band can pull a mark far out, and the centre too.", "Densities of states are of both spins, and are converged to about 5%, except beside narrow peaks and in dips. Those at the Fermi level are averaged over about 0.1 eV, so beside a steep edge they take in its tail.", "The rest of the states lies in shells that aren't named, such as most elements' outer s, or in no orbital, as between the atoms. Most metals' empty p shells aren't projected on, so their neighbours' counts and shares take in part of that weight.", "The d shell of Y is wide enough to take in part of the neighbours' states, so its weight in the filled states and at the Fermi level can be too high."], "values": {"filled_shells": {"Y 4d": {"electrons_per_atom": 2.4, "centre_eV": -2.09, "lower_mark_eV": -5.6, "upper_mark_eV": -0.3}, "Ru 4d": {"electrons_per_atom": 7.7, "centre_eV": -1.98, "lower_mark_eV": -3.5, "upper_mark_eV": -1.0}, "Zn 3d": {"electrons_per_atom": 9.9, "centre_eV": -7.32, "lower_mark_eV": -7.8, "upper_mark_eV": -7.0}}, "states_at_the_fermi_level_per_eV_per_atom": 0.53, "mean_states_per_eV_per_atom_in_ranges_from_the_fermi_level": {"−1.5 to 0 eV": 0.57, "−0.3 to 0 eV": 0.53, "0 to 0.3 eV": 0.54, "0 to 1.5 eV": 0.73}, "shares_at_the_fermi_level_percent": {"Y 4d": 49, "Ru 4d": 20, "Zn 3d": 1, "the rest": 31}, "states_at_the_fermi_level_per_eV_per_atom_of_its_element": {"Y 4d": 0.77, "Ru 4d": 0.62, "Zn 3d": 0.013}}, "structure": {"cell": {"a": 5.296, "c": 13.432}, "sites": [["Y", "6c", 0, 0, 0.3729], ["Ru", "3a", 0, 0, 0], ["Zn", "9d", 0.5, 0, 0.5]], "relaxed_in": "r²SCAN", "starting_structure": "a calculated one from the Alexandria database"}, "ground_state": {"method": "r²SCAN", "program": "our DFT code", "energy_above_hull_meV_per_atom": 9, "magnetic_order": "none"}, "notes_on_the_results": {"notes": ["Within 1.5 eV of the Fermi level the density of states, per eV and atom and averaged over about 0.1 eV, is highest (0.95) at +0.65 eV. Within 1.5 eV of the Fermi level it is lowest (0.37) at −0.90 eV."]}, "run_times": {"this_property": ["Our DFT code, r²SCAN single point with density of states (6 atoms, 8×8×8 k-mesh, 15×15×15 k-mesh for the density of states): 12 s on 16 vCPUs (AMD EPYC)."]}}